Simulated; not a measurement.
{"formula": "MnAuSe2", "space_group": "R-3m", "property": "altermagnetism and spin splitting", "method": {"name": "r²SCAN", "program": "dft", "known_error": "Its classing of a given order agreed with a second analysis for all 137 antiferromagnets in our tests, so it is as sure as the calculated order and structure."}, "notes": ["The values leave out spin–orbit coupling.", "The remaining notes are on the crystal's structure and ground state.", "Without a U, r²SCAN can turn an insulating sulfide or selenide with moments into a metal, as r²SCAN did GaV₄S₈ in our tests, though most such metals had no gap in HSE06 either.", "r²SCAN can give a metal moments that are too large, or that the real one lacks, and can choose the wrong order."], "caution": "The crystal's structure or ground state is in some doubt; see the notes after the results.", "values": {"is_altermagnet": false, "largest_spin_moment_within_a_sphere_μB": 3.95}, "structure": {"cell": {"a": 3.77, "c": 22.693}, "sites": [["Mn", "3a", 0, 0, 0], ["Au", "3b", 0, 0, 0.5], ["Se", "6c", 0, 0, 0.3939]], "relaxed_in": "r²SCAN", "starting_structure": "a calculated one from the Open Quantum Materials Database"}, "ground_state": {"method": "r²SCAN", "program": "dft", "energy_above_hull_meV_per_atom": 54, "magnetic_order": "antiferromagnetic"}, "notes_on_the_results": {"notes": ["In the calculated order, spins are parallel out to 7.54 Å, and opposed in all of the Mn–Mn pairs at 7.87 Å and in all at 8.73 Å. The real crystal's pattern can be another.", "It isn't an altermagnet, since a translation takes one spin's atoms to the other's, which makes the two spins' bands the same at every k-point. None of the orders that were searched is one.", "The remaining notes are on the crystal's structure and ground state.", "The Mn ions lie on a symmetry axis and, by a rough count from the net moment, may have their d level partly filled, and no run started from a Jahn–Teller distortion that alternates from ion to ion. So r²SCAN could have missed a gap that needs such a distortion, or an order of the orbitals or charges."]}}